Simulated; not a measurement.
{"title": "The residual resistivity of W (bcc) with F on sites of W, 12.0 for each 100 of all its sites", "composition, at.%": {"W": 88.0, "F": 12.0}, "the perfect crystal": "W (bcc), Im-3m (229)", "series": ["The residual resistivity of W (bcc) with F on sites of W", "The residual resistivity of W (bcc) with defects, about 12 for each 100 of all the crystal's sites", "The residual resistivity of metals with F on sites of the host, about 12 for each 100 of all the crystal's sites"], "method": "The Kubo–Greenwood formula, summed by our own script on the levels and velocities of plane-wave PAW DFT in VASP 6.6.1, in r²SCAN, PBEsol and LDA, all on structures that PBEsol relaxed at 520 eV on 2×2×2 k-points. Each method has one self-consistent run on each cell, on 8 other inequivalent k-points, at 400 eV, with a Gaussian smearing of 0.1 eV and the PBE PAW datasets F and W. The runs have no spin, and no moments were tried. A periodic cell conducts perfectly by itself, so each one's conductivity, as a mean over directions, was summed with an added scattering rate η of 0.1 to 0.5 eV (a Lorentzian's half width), and fitted to 1/(ρ + aη) + cη. The result is the cells' mean ρ, and the extrapolation is our own. The atoms are at rest, so it leaves out phonons, as well as grain boundaries, surfaces, spin–orbit coupling and localisation beyond the cell.", "structures found by": "Three supercells of different shapes each had 200 W sites. In each, 24 random W atoms were replaced by F. Each cell was shaken and relaxed on the learned potential PET-MAD, and PBEsol then relaxed its atoms and its cell. The disorder is frozen in, and wasn't annealed. We didn't calculate whether the crystal would hold so much, or would hold it in this form, so a real film may instead have other defects, clusters or a second phase.", "our tests": "We compared about 680 of our results with about 3 defects for each 100 sites, in PBEsol, with the dilute limit by another method and program, which they needn't match exactly. In hosts with ample carriers, about 530 defects with no spin gave a median of 0.99 times that limit, with four fifths between 0.78 and 1.22 times, and all between 0.3 and 2.5. Another 70 weak scatterers, whose limit is under 5 µΩ·cm, gave 0.8 to 2.3 times, and 34 that were run with spin 0.2 to 1.9. In semimetals and other hosts with few carriers, 46 gave 0.1 to 3.3 times. That leaves out the cases that we call unresolved and ten whose guests lay in another place, and no larger amount was compared. The functionals share these errors, so their spread is no bound on them.", "lab check": "This method narrowly passed its lab check on crystals. r²SCAN (or PBEsol, for three with moments) was off by a factor of 1.32 on average, where our limit for passing is 1.35, against the measured residual resistivities of 21 crystals with 2 to 26% of vacancies or solutes. It gave 0.6 to 1.3 times the measured value, but 3.5 times for one nitride whose perfect crystal is unstable. It put in the right order all ten pairs that differ only in amount, and whose measured values differ by over 20%. None had interstitials or exchanged atoms, and none was of NiAl, TiN, Ru, Mo, Rh or Ir.", "doubts": ["Spin–orbit coupling, which these values lack, raised the resistivity of a lone defect of their sort by 18% in our other runs.", "Some of these results are doubtful; see the notes after them."], "results": {"r²SCAN": {"the residual resistivity, in µΩ·cm": 116, "the same from each cell alone, µΩ·cm": [113, 124, 111], "the same from η of 0.2 to 0.6 eV, µΩ·cm": 116, "the same for the perfect crystal, which should give zero, µΩ·cm": 0.1, "states at the Fermi level, per eV and atom": 0.5, "the perfect crystal's states there": 0.4}, "PBEsol": {"the residual resistivity, in µΩ·cm": 109, "the same from each cell alone, µΩ·cm": [108, 116, 105], "the same from η of 0.2 to 0.6 eV, µΩ·cm": 110, "the same for the perfect crystal, which should give zero, µΩ·cm": 0.1, "states at the Fermi level, per eV and atom": 0.54, "the perfect crystal's states there": 0.44}, "LDA": {"the residual resistivity, in µΩ·cm": 106, "the same from each cell alone, µΩ·cm": [105, 111, 102], "the same from η of 0.2 to 0.6 eV, µΩ·cm": 106, "the same for the perfect crystal, which should give zero, µΩ·cm": 0.1, "states at the Fermi level, per eV and atom": 0.54, "the perfect crystal's states there": 0.45}}, "the methods' range, as % of their mean": 9, "the resistivity over the number of defects for each 100 of all the sites, µΩ·cm": {"r²SCAN": 9.7, "PBEsol": 9.1, "LDA": 8.8}, "each element's rough share of the states at the Fermi level within the atoms' spheres, in r²SCAN, %": {"W": 98, "F": 2}, "the relaxed cells, in PBEsol": {"density, g/cm³": 17.8, "the perfect crystal's density, g/cm³": 19.7, "swelling over the perfect crystal with as many sites, % by volume (unsure by 0.5 points or more)": -1.4, "the largest principal strain of any cell against the perfect crystal, at equal volumes, % (unsure by up to 2 points)": 0.5, "rms move of the atoms from their sites, Å": 0.43, "shortest and typical distance from an atom of the first element to the nearest of the second, Å": {"F–F": [2.15, 2.28], "F–W": [2.01, 2.13], "W–W": [2.48, 2.65]}}, "the first cell": {"vectors, Å": [[-3.147, -6.263, -12.455], [3.142, -12.558, 6.245], [-14.076, -1.57, 4.652]], "atoms, Å": [["F", -1.21, -12.95, -7.19], ["F", -9.51, -6.3, 5.04], ["F", -12.61, -19.01, -1.18], ["F", -9.37, -15.58, -4.39], ["F", -14.22, -14.18, -0.31], ["F", -9.49, -10.37, -6.3], ["F", -15.63, -8.33, -3.09], ["F", -13.07, -13.85, 1.63], ["F", -6.18, -14.57, 3.42], ["F", -0.16, -12.63, -1.15], ["F", -13.98, -8.95, -1.47], ["F", -12.57, -9.45, 1.23], ["F", -3.17, -6.38, -1.93], ["F", -3.55, -12.52, 4.14], ["F", -11.46, -9.22, 3.28], ["F", -12.01, -11.02, 4.6], ["F", -2.94, -5.27, 0.01], ["F", -5.81, -12.67, 4.99], ["F", -8.08, -6.27, 3.32], ["F", -6.18, -6.35, 2.09], ["F", -0.69, -1.39, -1.54], ["F", -12.62, -17.86, -3.18], ["F", -6.39, -10.93, 6.44], ["F", -3.25, -14.11, -7.8], ["W", -9.4, -18.88, -3.1], ["W", -7.82, -17.27, -4.64], ["W", -6.24, -15.65, -6.23], ["W", -6.29, -18.82, -3.1], ["W", -4.69, -17.25, -4.67], ["W", -3.13, -15.67, -6.19], ["W", -1.61, -17.3, -4.63], ["W", -14.09, -14.15, -4.7], ["W", -14.14, -17.43, -1.51], ["W", -12.51, -15.63, -3.14], ["W", -11.0, -14.16, -4.73], ["W", -9.39, -12.64, -6.21], ["W", -7.85, -10.96, -7.78], ["W", -6.3, -9.43, -9.31], ["W", -4.75, -7.87, -10.89], ["W", -10.81, -17.18, -1.54], ["W", -7.84, -14.13, -4.66], ["W", -6.26, -12.56, -6.25], ["W", -4.71, -10.98, -7.76], ["W", -3.14, -9.38, -9.29], ["W", -7.83, -17.24, -1.57], ["W", -6.27, -15.7, -3.09], ["W", -4.71, -14.11, -4.67], ["W", -3.17, -12.6, -6.24], ["W", -1.56, -10.91, -7.75], ["W", -4.71, -17.26, -1.53], ["W", -3.13, -15.68, -3.09], ["W", -1.54, -14.2, -4.66], ["W", 0.0, -15.76, -3.11], ["W", -15.69, -9.46, -6.25], ["W", -14.12, -7.82, -7.77], ["W", -14.13, -10.98, -4.67], ["W", -12.59, -9.36, -6.22], ["W", -10.96, -7.85, -7.75], ["W", -12.54, -12.56, -3.22], ["W", -11.06, -10.96, -4.68], ["W", -7.86, -7.84, -7.75], ["W", -6.31, -6.29, -9.31], ["W", -12.49, -15.86, -0.11], ["W", -10.97, -14.13, -1.64], ["W", -9.43, -12.52, -3.13], ["W", -7.8, -10.97, -4.65], ["W", -6.28, -9.4, -6.2], ["W", -4.72, -7.87, -7.78], ["W", -3.14, -6.32, -9.38], ["W", -11.02, -17.29, 1.5], ["W", -9.38, -15.69, -0.04], ["W", -7.85, -14.13, -1.6], ["W", -6.29, -12.56, -3.13], ["W", -4.7, -11.0, -4.68], ["W", -3.13, -9.41, -6.21], ["W", -7.83, -17.24, 1.59], ["W", -6.27, -15.69, 0.03], ["W", -4.71, -14.12, -1.54], ["W", -3.14, -12.56, -3.08], ["W", -1.59, -10.96, -4.66], ["W", -3.13, -15.69, 0.05], ["W", -1.59, -14.15, -1.51], ["W", -0.02, -15.73, 0.05], ["W", -14.15, -7.84, -4.71], ["W", -12.53, -6.27, -6.22], ["W", -14.1, -11.02, -1.59], ["W", -12.56, -9.38, -3.12], ["W", -10.99, -7.86, -4.67], ["W", -9.42, -6.28, -6.21], ["W", -12.61, -12.55, -0.19], ["W", -11.04, -10.96, -1.54], ["W", -9.45, -9.41, -3.12], ["W", -7.89, -7.89, -4.67], ["W", -6.3, -6.28, -6.2], ["W", -4.72, -4.74, -7.78], ["W", -12.58, -15.77, 3.15], ["W", -10.94, -14.17, 1.52], ["W", -9.44, -12.58, -0.01], ["W", -7.86, -10.97, -1.54], ["W", -6.28, -9.4, -3.09], ["W", -4.7, -7.82, -4.64], ["W", -3.17, -6.3, -6.18], ["W", -9.42, -15.71, 3.09], ["W", -7.89, -14.11, 1.52], ["W", -6.29, -12.56, -0.03], ["W", -4.72, -11.0, -1.54], ["W", -3.16, -9.45, -3.12], ["W", -1.67, -7.85, -4.63], ["W", -4.69, -14.15, 1.59], ["W", -3.18, -12.56, 0.08], ["W", -1.56, -11.0, -1.55], ["W", -0.09, -9.39, -3.09], ["W", -1.57, -14.07, 1.59], ["W", 1.5, -14.12, 1.54], ["W", -15.66, -6.21, -3.15], ["W", -12.56, -6.3, -3.11], ["W", -11.0, -7.83, -1.52], ["W", -9.43, -6.27, -3.1], ["W", -7.86, -4.69, -4.65], ["W", -12.52, -12.51, 3.14], ["W", -11.03, -11.12, 1.47], ["W", -9.44, -9.41, -0.01], ["W", -7.88, -7.85, -1.54], ["W", -6.31, -6.29, -3.14], ["W", -4.67, -4.75, -4.64], ["W", -10.98, -14.15, 4.65], ["W", -9.45, -12.56, 3.14], ["W", -7.88, -10.97, 1.54], ["W", -6.28, -9.38, 0.06], ["W", -4.74, -7.85, -1.55], ["W", -1.57, -4.77, -4.65], ["W", -9.4, -15.69, 6.23], ["W", -7.92, -14.2, 4.71], ["W", -6.37, -12.41, 2.96], ["W", -4.71, -10.96, 1.58], ["W", -3.15, -9.42, -0.01], ["W", -1.56, -7.87, -1.57], ["W", -4.54, -14.4, 4.83], ["W", -1.58, -11.01, 1.56], ["W", -0.1, -9.39, 0.0], ["W", -1.46, -14.17, 4.69], ["W", -0.03, -12.57, 3.09], ["W", -12.49, -12.52, 6.23], ["W", -14.14, -4.71, -1.59], ["W", -14.07, -7.82, 1.5], ["W", -12.56, -6.24, -0.04], ["W", -10.98, -4.7, -1.57], ["W", -11.04, -7.8, 1.53], ["W", -9.45, -6.28, 0.04], ["W", -7.88, -4.72, -1.56], ["W", -6.22, -3.2, -3.11], ["W", -9.37, -9.47, 3.13], ["W", -7.98, -7.91, 1.61], ["W", -6.33, -6.29, -0.08], ["W", -4.74, -4.77, -1.58], ["W", -3.12, -3.16, -3.12], ["W", -11.05, -14.09, 7.74], ["W", -9.44, -12.57, 6.22], ["W", -7.98, -10.93, 4.67], ["W", -6.28, -9.38, 3.18], ["W", -4.61, -7.8, 1.61], ["W", -1.52, -4.82, -1.65], ["W", -7.88, -14.09, 7.79], ["W", -4.61, -10.75, 4.66], ["W", -3.11, -9.39, 3.09], ["W", -1.6, -7.81, 1.53], ["W", 0.06, -6.34, -0.03], ["W", -3.09, -12.58, 6.3], ["W", -1.55, -10.95, 4.64], ["W", -0.07, -9.43, 3.09], ["W", 0.0, -12.58, 6.22], ["W", 1.49, -10.98, 4.67], ["W", -14.13, -4.73, 1.49], ["W", -12.54, -6.24, 3.09], ["W", -10.98, -4.75, 1.6], ["W", -9.41, -3.2, 0.07], ["W", -12.51, -9.4, 6.23], ["W", -10.97, -7.75, 4.72], ["W", -7.93, -4.66, 1.61], ["W", -6.24, -3.23, 0.05], ["W", -11.03, -10.97, 7.81], ["W", -9.42, -9.4, 6.22], ["W", -7.76, -7.88, 4.74], ["W", -4.67, -4.7, 1.71], ["W", -3.15, -3.08, 0.0], ["W", -7.9, -11.13, 7.78], ["W", -4.74, -7.86, 4.7], ["W", -3.1, -6.33, 3.19], ["W", -1.53, -4.78, 1.61], ["W", -0.07, -3.22, 0.01], ["W", -0.03, -6.26, 3.06], ["W", -12.5, -3.14, 3.09], ["W", -12.55, -6.28, 6.25], ["W", -10.94, -4.71, 4.68], ["W", -9.44, -3.12, 3.12], ["W", -7.86, -1.54, 1.54], ["W", -7.82, -4.6, 4.65], ["W", -6.28, -3.11, 3.13], ["W", -4.69, -1.57, 1.56], ["W", -0.08, -0.02, 0.0]]}, "notes_on_the_results": {"doubts": ["In the relaxation up to 12% of a cell's atoms on sites moved by over 0.6 Å, so the lattice has partly rebuilt itself, and the name says only how it began."]}, "run_times": ["relaxations with the learned potential PET-MAD, and not DFT, 4 runs (200 atoms): 24 to 1,234 s each on 4 vCPUs (AMD EPYC).", "PBEsol relaxation, in VASP, 8 runs (200 atoms): 550 to 8,917 s each on 32 vCPUs (AMD EPYC, Intel Xeon).", "r²SCAN single point with optical matrix elements, in VASP, 6 runs (200 atoms): 1,446 to 4,812 s each on 32 vCPUs (AMD EPYC, Intel Xeon).", "PBEsol single point with optical matrix elements, in VASP, 6 runs (200 atoms): 1,070 to 3,835 s each on 32 vCPUs (AMD EPYC, Intel Xeon).", "LDA single point with optical matrix elements, in VASP, 6 runs (200 atoms): 814 to 3,115 s each on 32 vCPUs (AMD EPYC, Intel Xeon)."]}